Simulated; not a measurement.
{"formula": "Ca2ScPd4Sn3", "space_group": "P-4m2", "property": "plasma frequency and Fermi velocity", "method": {"name": "r²SCAN", "program": "The DFT code and BoltzTraP2 26.3.1", "known_error": "In our tests on 28 metals, its plasma frequencies missed the measured ones by 13% in the median and were mostly too high, most of all in the magnets Fe and FeSn, at 1.7 and 2.6 times the measured."}, "notes": ["BoltzTraP2 interpolated the bands from 594 irreducible k-points. The sums over the Fermi surface are at 300 K, without spin–orbit coupling. The plasma frequency is Drude's, unscreened. All electrons are taken to have one mean free path λ, which isn't calculated. Correlations that make electrons heavier are left out."], "structure": {"cell": {"a": 4.449, "c": 11.206}, "sites": [["Ca", "2g", 0, 0.5, 0.2645], ["Sc", "1a", 0, 0, 0], ["Pd", "1c", 0.5, 0.5, 0.5], ["Pd", "1d", 0, 0, 0.5], ["Pd", "2g", 0, 0.5, 0.8598], ["Sn", "1b", 0.5, 0.5, 0], ["Sn", "2g", 0, 0.5, 0.6281]], "relaxed_in": "r²SCAN", "starting_structure": "a calculated one from the Alexandria database"}, "values": {"plasma_frequency_eV": 3.62, "rms_fermi_velocity_1e5_m_per_s": 5.0, "resistivity_times_mean_free_path_1e-16_ohm_m2": 19.6, "lowest_plasma_frequency_eV": 2.33, "highest_plasma_frequency_eV": 4.11, "resistivity_times_mean_free_path_along_best_axis_1e-16_ohm_m2": 15.3, "resistivity_times_mean_free_path_along_worst_axis_1e-16_ohm_m2": 44.3}, "ground_state": {"method": "r²SCAN", "program": "dft", "energy_above_hull_meV_per_atom": 92, "magnetic_order": "none"}, "notes_on_the_results": {"notes": ["The plasma frequency is 4.11 eV in the ab plane and 2.33 along c, with a root mean square of 3.62. On their own k-mesh, these sums have 0.44 states per eV and atom at the Fermi level.", "The resistivity times λ is 15.3 × 10⁻¹⁶ Ω m² in the ab plane and 44.3 along c, with a harmonic mean of 19.6."]}, "run_times": {"this_property": ["r²SCAN single point with band energies (10 atoms, 196 k-points, bands at 50 k-points): 70 s on 4 vCPUs (Intel Xeon).", "r²SCAN single point with band energies, 6 runs (10 atoms, 196 k-points): from 9 s (bands at 105 k-points) to 68 s (bands at 320 k-points) on 16 vCPUs, summing to 3.3 min.", "BoltzTraP2, band interpolation and Boltzmann transport, 4 runs (10 atoms, 7 bands): from 3 s (243 irreducible k-points) to 6 s (594 irreducible k-points) on 4 vCPUs (AMD EPYC), summing to 17 s.", "Together these used 59 vCPU-minutes."]}}